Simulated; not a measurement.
{"formula": "PrNiB4", "space_group": "I4/mmm", "property": "optical response and colour of a metal", "method": {"name": "r²SCAN", "program": "our DFT code", "known_error": "In our tests on 21 metals, its reflectance near 633 nm missed the measured one by 4 percentage points in the median, but by 19 to 28 in copper, TiN and AuAl₂, and in an earlier test by 38 in VN."}, "notes": ["The spectrum is that of independent particles, without local fields or spin–orbit coupling. The free electrons' damping isn't calculated, but taken as 0.1 eV. The transitions between bands are smeared by 0.1 eV, and their lifetimes, which would smooth peaks and dips, are left out.", "A reflectance is a flat surface's at normal incidence, and the colour is that of its mirror reflection in daylight. They and ε are means over polarisations. The film is free-standing and has that mean ε, and the sunlight is AM1.5G. The sphere is far smaller than the wavelength, and a value for a range is a mean over photon energy.", "The 4f electrons of Pr are held in the core, so every transition from or to them is missing.", "The lowest plasmon is taken as the first energy at which ε₁ rises through zero with an ε₂ under 2, or under 5 if that zero is sharp. The strongest peak of energy loss can lie far higher. Over 8 eV ε₁ often grazes zero, so the plasmon can be many eV wide, and another zero could have counted. Its energy hasn't been tested against measurement.", "The remaining notes are on the crystal's structure and ground state.", "Pr is calculated as trivalent, with its 4f electrons held in the core, so their moment and levels are left out. Its PAW file is pslibrary's, regenerated with an added f projector that was set by agreement with VASP."], "values": {"unscreened_plasma_energy_of_free_electrons_eV": 2.71, "polarisation_of_plasmon_and_onset": "none, as they are those of the mean ε", "lowest_plasmon_eV": 17.74, "interband_onset_eV": null, "reflectance_percent": {"450 nm": 39, "550 nm": 45, "633 nm": 47, "650 nm": 47}, "permittivity_at_633_nm": {"ε1": 1.8, "ε2": 16}, "interband_ε2": {"0.5 eV": 50, "0.75 eV": 35, "1 eV": 22, "1.25 eV": 25, "1.5 eV": 24, "2 eV": 16, "3 eV": 11, "5 eV": 7.3}, "colour_CIELAB": {"L*": 73, "a*": 2, "b*": 7, "C*": 7}, "sunlight_absorbed_by_an_opaque_piece_percent": 50, "daylight_through_a_10_nm_film_percent": 33, "width_of_hyperbolic_range_eV": 0.0, "absorption_of_a_small_sphere_in_water_um2_per_um3": {"400 to 700 nm": 17, "700 to 1350 nm": 6.0}, "mean_interband_ε2_from_800_to_2500_nm": 29}, "structure": {"cell": {"a": 7.698, "c": 8.668}, "sites": [["Pr", "4d", 0, 0.5, 0.25], ["Pr", "4e", 0, 0, 0.2938], ["Ni", "8i", 0.2267, 0, 0], ["B", "16l", 0.223, 0.3868, 0], ["B", "16m", 0.2347, 0.2347, 0.151]], "relaxed_in": "r²SCAN", "starting_structure": "a calculated one from the Materials Project"}, "ground_state": {"method": "r²SCAN", "program": "our DFT code", "energy_above_hull_meV_per_atom": 0, "magnetic_order_without_4f_moments": "none"}, "notes_on_the_results": {"notes": ["The free electrons' plasma energy is 2.71 eV (2.7 across c and 2.8 along c). The mean ε₁ first rises through zero at 0.43 eV, but with an ε₂ of 58 that is too damped to count as a plasmon. The lowest zero that is sharp, or has little loss, is the plasmon at 17.74 eV.", "The mean ε₂ of the transitions between bands is already over 1 at 0.3 eV, the lowest energy that is looked at, so no onset is given. A clear window, in which it stays under 1 just above the plasmon, is looked for only where the plasmon lies under 5 eV.", "At 633 nm, by axis, ε is 1.1 + 18i across c and 3.1 + 11i along c. Depending on the polarisation, it reflects 51% across c and 40% along c, a contrast of 11 points.", "The absorption of a small sphere of it in water has no strong, clear peak between 0.5 and 5 eV, but rises to 43 μm² per μm³ by 5 eV. The sphere's plasmon needs ε₁ near −3.5 and a small ε₂.", "From 0.49 eV to 1.16 eV, ε₁ is negative for one polarisation and positive for another, and that is the widest of several such stretches. But to count as hyperbolic it has to be larger in size than ε₂ in both, and no such range is 0.05 eV wide. Within that stretch it comes nearest at 0.94 eV, where ε is 7.8 + 23i across c and −8.1 + 23i along c."]}, "run_times": {"this_property": ["Our DFT code, r²SCAN single point with independent-particle optics (24 atoms, 256 k-points, 125 empty bands): 25 min on 4 vCPUs (AMD EPYC)."]}}